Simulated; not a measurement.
{"formula": "BaB4S7", "space_group": "Pmn2_1", "property": "elastic stiffness", "method": {"name": "r²SCAN, from the stresses under strains of about 1% with the atoms relaxed, at 0 K", "program": "dft", "known_error": "In our tests of r²SCAN on semiconductors and insulators without moments, the bulk modulus was typically 6% from the measured one (167 crystals), and the shear modulus 4%, mostly too high (57)."}, "notes": ["The constants are the independent ones, in Voigt's notation, with x along a and y in the plane of a and b.", "The first three moduli are a polycrystal's, as Hill's means of Reuss's and Voigt's bounds, and they give the sound speeds and the Debye temperature. The hydrostatic bulk modulus is a single crystal's, in the limit of zero pressure. The minimum conductivity is Cahill's estimate of what vibrations alone would carry in the same solid fully disordered, at high temperature, and isn't the crystal's.", "An elastically stable crystal can still have unstable vibrations.", "The remaining notes are on the crystal's structure and ground state.", "The gap in r²SCAN is typically 20 to 30% too narrow, by our tests."], "values": {"bulk_modulus_GPa": 69.7, "shear_modulus_GPa": 54.3, "young_modulus_GPa": 129, "poisson_ratio": 0.19, "elastically_stable": true, "elastic_constants_GPa": {"C11": 121, "C12": 44.7, "C13": 31.9, "C22": 152, "C23": 21.7, "C33": 159, "C44": 44.6, "C55": 59.5, "C66": 60.8}, "density_g_per_cm3": 3.35, "hydrostatic_bulk_modulus_GPa": 69.6, "bulk_modulus_bounds_GPa": [69.6, 69.8], "shear_modulus_bounds_GPa": [53.4, 55.2], "universal_anisotropy_index": 0.17, "bulk_over_shear_modulus": 1.28, "young_moduli_along_x_y_z_GPa": [104, 135, 149], "linear_compressibilities_along_x_y_z_per_TPa": [5.46, 4.3, 4.62], "longitudinal_sound_speed_km_per_s": 6.52, "transverse_sound_speed_km_per_s": 4.03, "mean_sound_speed_km_per_s": 4.44, "debye_temperature_K": 517, "minimum_lattice_thermal_conductivity_W_per_m_K": 1.2}, "structure": {"cell": {"a": 13.388, "b": 5.581, "c": 5.38}, "sites": [["Ba", "2a", 0, 0.1987, 0], ["B", "4b", 0.1243, 0.6715, 0.4076], ["B", "4b", 0.248, 0.1761, 0.4302], ["S", "2a", 0, 0.8093, 0.5247], ["S", "4b", 0.1284, 0.7126, 0.0527], ["S", "4b", 0.1283, 0.3415, 0.5037], ["S", "4b", 0.2371, 0.8459, 0.5536]], "relaxed_in": "r²SCAN", "starting_structure": "a calculated one from the Alexandria database"}, "ground_state": {"method": "r²SCAN", "program": "dft", "energy_above_hull_meV_per_atom": 15, "magnetic_order": "none"}, "run_times": {"this_property": ["r²SCAN relaxation in a fixed cell for the elastic constants, 7 runs (24 atoms, 60 k-points): from 17 s (3 steps) to 32 s (6 steps) on 16 vCPUs (AMD EPYC), summing to 3.1 min."]}}